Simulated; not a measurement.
{"formula": "Sr2AuSn6", "space_group": "Amm2", "property": "electric field gradients and quadrupole couplings", "method": {"name": "r²SCAN", "program": "dft", "known_error": "These runs use's own PAW data, which differ from the ground state's."}, "notes": ["The gradients are for atoms at rest. Vzz is the tensor's principal value of largest size. A coupling is the size of eQVzz/h, for the isotope's tabulated quadrupole moment Q (Stone, IAEA, INDC(NDS)-0833, 2021). A site's number counts its element's sites in the structure's order.", "Spin–orbit coupling is left out, which can move the gradients at and beside Au and Sn. In our tests it moved some heavy elements' by next to nothing, and Bi's in Bi₂Se₃ by over half.", "The remaining notes are on the crystal's structure and ground state.", "r²SCAN puts grey tin, the reference for Sn, about 0.1 eV per atom too far below white tin, the metal (against the real difference in Mehl et al., arXiv:2010.07168). So a metal's formation energy can be about 0.1 eV too high for each Sn atom, as our fit to measured intermetallics also finds, with a wide scatter. That changes its energy above the hull only where elemental Sn is a competing phase."], "caution": "Some of these results are doubtful; see the notes after them.", "values": {"sites": {"Sr1": {"Vzz_1e21_V_per_m2": -1.79, "asymmetry": 0.96, "isotope": "87Sr", "quadrupole_coupling_size_MHz": 13.2, "highest_NQR_line_MHz": 2.02}, "Sr2": {"Vzz_1e21_V_per_m2": -1.82, "asymmetry": 0.84, "isotope": "87Sr", "quadrupole_coupling_size_MHz": 13.4, "highest_NQR_line_MHz": 2.11}, "Au": {"Vzz_1e21_V_per_m2": -9.05, "asymmetry": 0.2, "Vzz_axis": "along c (towards a neighbouring Sn)", "isotope": "197Au", "quadrupole_coupling_size_MHz": 120, "highest_NQR_line_MHz": 60.3}, "Sn1": {"Vzz_1e21_V_per_m2": -12.7, "asymmetry": 0.21}, "Sn2": {"Vzz_1e21_V_per_m2": -6.38, "asymmetry": 0.89}, "Sn3": {"Vzz_1e21_V_per_m2": -12.6, "asymmetry": 0.52}, "Sn4": {"Vzz_1e21_V_per_m2": -7.3, "asymmetry": 1.0}, "Sn5": {"Vzz_1e21_V_per_m2": -4.91, "asymmetry": 0.68}, "Sn6": {"Vzz_1e21_V_per_m2": -14.1, "asymmetry": 0.34}}}, "structure": {"cell": {"a": 4.618, "b": 4.532, "c": 25.224}, "sites": [["Sr", "2a", 0, 0, 0], ["Sr", "2a", 0, 0, 0.3351], ["Au", "2b", 0.5, 0, 0.552], ["Sn", "2a", 0, 0, 0.6153], ["Sn", "2a", 0, 0, 0.7295], ["Sn", "2b", 0.5, 0, 0.1163], ["Sn", "2b", 0.5, 0, 0.2304], ["Sn", "2b", 0.5, 0, 0.4462], ["Sn", "2b", 0.5, 0, 0.8784]], "relaxed_in": "r²SCAN", "starting_structure": "a calculated one from the Alexandria database"}, "ground_state": {"method": "r²SCAN", "program": "dft", "energy_above_hull_meV_per_atom": 53, "magnetic_order": "none"}, "notes_on_the_results": {"notes": ["By Löwdin's projections in the DFT code, Au's d orbitals hold 9.62 electrons, and dxy + dx²−y² − (dxz + dyz)/2 − dz² is 0.00, with z along the axis of Vzz. These counts move charge from anions to cations, so they compare only between sites with like neighbours, and to about 0.03 electron. A positive imbalance makes Vzz more positive, but uneven p orbitals, which aren't counted, often outweigh it.", "The gradient at Au is less sure than the known error says. Those of linear gold(I) were 11 to 38% too small, and those of square-planar gold(III) up to 1.9 mm/s off, most of all where the measured one is near zero.", "At Sr1, Sr2, Sn1, Sn2, Sn3, Sn4, Sn5 and Sn6, a coarser mesh of k-points may change the gradient by up to a quarter, or by 0.04 × 10²¹ V/m² where it is small.", "Where the asymmetry is near 1, Vzz's sign and axis say little."]}, "run_times": {"this_property": ["r²SCAN single point with electric field gradients (9 atoms, 1,620 k-points): 2.2 min on 4 vCPUs (Intel Xeon).", "r²SCAN single point with electric field gradients on a coarser k-mesh as a check (9 atoms, 720 k-points): 2.8 min on 4 vCPUs (Intel Xeon).", "r²SCAN single point (9 atoms, 432 k-points): 57 s on 4 vCPUs (AMD EPYC).", "Together these used 24 vCPU-minutes."]}}